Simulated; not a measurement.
{"formula": "WSe2", "space_group": "P6_3/mmc", "property": "point defect", "of": {"defect": "Tm on W's site"}, "method": {"name": "HSE06 supercell at one k-point, with the atoms relaxed from where r²SCAN+rVV10 left them after a search in PBEsol, and corrected for its size, with the 4f electrons of Tm held in the core, as many as Tm³⁺ has", "program": "VASP 6.6.1, with our DFT code for the band gap and the permittivities, and pydefect 0.10.1 for the correction", "known_error": "This sort of defect wasn't checked systematically, but donors' levels deeper than 0.1 eV were 0.3 eV from measured ones on average, and anion vacancies' 0.5 eV; any level at which the 4f shell of Tm gains or loses an electron is missing, and so is any charge that needs one; those tests had no relaxation in the hybrid."}, "notes": ["Charges from +1 to −1 were calculated, in a supercell of 54 atoms whose images lie 9.9 Å apart. There, at one mean-value k-point, away from Γ, VASP relaxed eleven defect structures with PBEsol, and then, with r²SCAN+rVV10, the best at each charge that the defect held. A relaxation stops, often at its first step in the second functional, once it is predicted to gain under 4 meV more in the first or 8 meV in the second, and that gain is counted. One that runs out of steps may have up to 50 meV left. The size correction (after Kumagai and Oba) uses a static permittivity of 6.4 to 14.6 by axis.", "No charge more negative than −1 was calculated, though it may reach one, so a level may be missing. This Tm has three valence electrons fewer than the W that it replaces, so the defect could take electrons as far as a charge of −3, and may well have further acceptor levels. Only the nearest neighbours are listed, so longer bonds may be left out.", "The remaining notes are on the crystal's structure and ground state.", "The gap in r²SCAN+rVV10 is typically 20 to 30% too narrow, by our tests."], "caution": "Some of these results are doubtful; see the notes after them.", "values": {"host_band_gap_eV": 1.52, "further_charges_may_be_stable": true}, "structure": {"cell": {"a": 3.3, "c": 13.149}, "sites": [["W", "2c", "1/3", "2/3", 0.25], ["Se", "4f", "1/3", "2/3", 0.6233]], "relaxed_in": "r²SCAN+rVV10", "starting_structure": "a measured one from the Crystallography Open Database"}, "ground_state": {"method": "r²SCAN+rVV10", "program": "our DFT code", "energy_above_hull_meV_per_atom": 0, "magnetic_order": "none"}, "notes_on_the_results": {"notes": ["VASP then relaxed the perfect cell and three of the defect's structures in HSE06, on the same lattice but without dispersion forces. The perfect cell's atoms moved by up to 0.02 Å, which gained 0.13 eV, and the defect's structures were given the same moves beforehand. The valence-band top is the perfect cell's highest level, moved by r²SCAN's step from its k-point to the true top. The gap of 1.52 eV is HSE06's by our DFT code on r²SCAN's structure, plus the 0.02 eV by which relaxing widened it at the cell's k-point. These values leave out spin–orbit coupling, which narrows the ground state's gap by 0.08 eV.", "With r²SCAN+rVV10, VASP also ran the states that are stable or nearly so in a larger supercell, of 114 atoms whose images lie 14.4 Å apart, but at a charge of +1, a filled level lies too near an empty one there to be sure that it holds its electrons. So they all keep the first cell's energies, of which that state's is less sure than usual.", "As the Fermi level rises through the gap, the defect's charge goes from 0 to −1. (0/−1) lies 0.43 eV above the valence-band top and 1.09 eV below the conduction-band bottom. No positive state was found to be stable in the gap (though the crossing (+1/0) lies only 0.24 eV inside the valence band).", "Counting from the valence-band top, the study from r²SCAN+rVV10's energies, in HSE06's gap of 1.50 eV on r²SCAN's structure, has (0/−1) at 0.39 eV.", "At a charge of −1, it has 6 Se at 2.67 Å, where W had 6 Se at 2.52 Å. At a charge of 0, with one unpaired electron and 90% of the atoms' spin on six W, it has 6 Se at 2.67 Å, where W had 6 Se at 2.52 Å.", "The defect's own relaxation in HSE06 gained 0.04 eV at +1, 0.01 eV at 0 and 0.01 eV at −1.", "At a charge of 0 the defect can capture an electron from the conduction-band bottom, which frees 1.09 eV. The atoms then move, by 1.8 amu^½ Å in mass-weighted distance, and give 0.07 eV to phonons, so the emission peaks at 1.01 eV. They relax too little within the cell for the phonons' energy to be told from noise, but by a classical estimate the band is 0.15 eV wide at half its height at 300 K. As it came, that energy is 18 meV, for a Huang–Rhys factor of 4.1, which is only for information. The two states' parabolas cross 3.4 eV up, which is the classical barrier to capture without light. Any error in HSE06's gap passes into these energies. This isn't the light of a transition within Tm's own d or f shells, which wasn't calculated. With so little relaxation the barrier can't be told from noise either. In our one test, HSE06 put the emission of C in GaN 0.6 eV too low.", "The 4f electrons of Tm are held in the core, so any band edge, level or trapping that they would bring is left out. Not every starting structure settled in the search for a distortion that traps a hole at a charge of −1, so a lower state at a charge of 0 may have been missed."]}, "run_times": {"this_property": ["Our DFT code, r²SCAN single point, 2 runs (6 atoms): 4 s (363 k-points) and 6 s (98 k-points) on 4 vCPUs.", "Our DFT code, r²SCAN single point with band energies, 3 runs (6 atoms): from 4 s (98 k-points, bands at 27 k-points) to 15 s (243 k-points, bands at 4 k-points) on 4 vCPUs, summing to 28 s.", "Our DFT code, HSE06 single point with band energies (6 atoms, 128 k-points, bands at 3 k-points): 21 s on 16 vCPUs (AMD EPYC).", "Our DFT code, r²SCAN DFPT Γ-point phonons, permittivity and Born charges with their ground state (6 atoms, 128 k-points, 128-point k-mesh for the density and further k-points of its own for the field's response): 44 s on 4 vCPUs (AMD EPYC 9R45).", "pydefect, finite-size charge corrections, 16 runs: 2 to 3 s each on 4 vCPUs, summing to 35 s.", "Its runs, timed or not, include those on the perfect crystal, and the semilocal search for the defect's structures."]}}